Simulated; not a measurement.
{"material": "Li2Ga", "space_group": "Cmcm (63)", "method": "Plane-wave PAW DFT in our DFT code, on a perfect, fully ordered crystal, which may really be disordered, or stable only at another pressure or temperature. The main method, r²SCAN, relaxed it at 0 K within its space group, and searched its primitive cell for a lower electronic or magnetic state. Its Fermi surface is in r²SCAN, PBEsol, LAK (the meta-GGA of Lebeda, Aschebrock and Kümmel), HSE06 and r²SCAN with spin–orbit coupling, all from that structure and any moments, with no further search. Spin–orbit coupling is left out unless it's named. The interpolated bands were cut into sheets at a row of energies, for a thermal mean at 295 K, and Chambers's formula was summed over the electrons' semiclassical orbits on them, without magnetic breakdown. Except in any section on phonons, the scattering isn't calculated. Every state is assumed to have either the same mean free path λ or the same relaxation time, whose size then cancels from the weak-field Hall coefficient. In r²SCAN with spin–orbit coupling the sheets are the program's coarser ones, since the run with the usual ones failed. The Hall tensors for assumed scattering in r²SCAN with spin–orbit coupling, at 295 K, and any bands' parts of them, come instead from further runs, in which our own code summed the weak-field limit of Chambers's formula over the sheets' triangles, with no orbits. Those sheets were cut at the usual accuracy, though in r²SCAN with spin–orbit coupling without the program's optional refinement.", "definitions": "The Hall tensor R is that of E = (R B) × J, and is negative for electrons. Its mean is a third of its trace. The Hall density is 1/|eR|, from that mean, and counts the carriers only for a single round pocket. ρλ is the resistivity times an equal path, and its mean is that of the mean conductivity. The Hall mobility is the size of the mean R over the mean resistivity, so in an anisotropic metal it mixes directions. It's left out where the anisotropy is extreme, or puts it above the mobility for every choice of axes. The ballistic conductance is per area of the named plane. x lies along a, y in the plane of a and b, and z at right angles to both.", "tests": "Our tests, as shares of a Hall tensor's largest component (or of 0.5e-10 m³/C, if that is more), for assumed scattering: in the main method, finer meshes and sheets moved about 4,000 metals' tensors at 0 K by a median 0.3%, about one in 100 by over 10%, and the worst by 56%. Our own sum over the triangles stands in for the orbits where the usual sheets failed, where ρλ differs over tenfold between directions, or where the tensors at 0 and 295 K lie very far apart. In PBEsol, VASP with BoltzTraP2 repeated 131 cells of up to 8 atoms within a median 2.5% for equal paths and 5% for equal times, though a tenth were over about 20% off, and the worst 73%. The finer settings moved the mean transverse magnetoresistance at 100 T nm by a median 0.3% of itself and up to 20%, where it's over 0.001%. HSE06's k-mesh is twice as coarse as the others', and neither it nor the phonons' meshes were tested.", "lab_check": "Our Hall coefficients missed their lab check, which was fixed beforehand for equal paths. In 15 nonmagnetic compounds at room temperature, two of them silicides and none an aluminide, the main method's differed from the measured ones by a median 59%, with one sign wrong, and 5 of 14 elements' signs were wrong too. For equal times the compounds' differed by 57%, with no sign wrong. With the phonons' own scattering they differed by 39%, with no sign wrong, in the 14 that gave a value. Most of the measurements are of films or were read off figures, and three doubtful ones were left out. Other studies of three of our worst misses, which we looked for only afterwards, differ from those used by up to tenfold and lie nearer to ours, so these figures may overstate our errors up to twofold.", "series": ["The Ga–Li system: Hall coefficients", "Crystals in Cmcm with 2+2 Li and 2 X in the primitive cell: Hall coefficients"], "doubts": ["Some of these results are doubtful; see the notes after them."], "with_the_phonons'_scattering": "Its phonons weren't calculated, so its stability is unchecked too.", "Hall_coefficient_at_295_K_for_assumed_scattering_1e-10_m3_C": {"r²SCAN": {"equal_mean_free_paths": {"field along a": 3.14, "field along b": 1.26, "field along c": -0.288, "mean": 1.37}, "equal_relaxation_times": {"field along a": 1.5, "field along b": 0.307, "field along c": 0.369, "mean": 0.724}}, "PBEsol": {"equal_mean_free_paths": {"field along a": 3.14, "field along b": 1.78, "field along c": -0.435, "mean": 1.5}, "equal_relaxation_times": {"field along a": 1.47, "field along b": 0.414, "field along c": 0.216, "mean": 0.701}}, "LAK": {"equal_mean_free_paths": {"field along a": 3.21, "field along b": 1.63, "field along c": -0.327, "mean": 1.5}, "equal_relaxation_times": {"field along a": 1.47, "field along b": 0.34, "field along c": 0.393, "mean": 0.736}}, "HSE06": {"equal_mean_free_paths": {"field along a": 3.06, "field along b": 1.12, "field along c": -0.216, "mean": 1.32}, "equal_relaxation_times": {"field along a": 1.54, "field along b": 0.347, "field along c": 0.487, "mean": 0.79}}, "r²SCAN with spin–orbit coupling": {"equal_mean_free_paths": {"field along a": 3.03, "field along b": 1.23, "field along c": -0.187, "mean": 1.36}, "equal_relaxation_times": {"field along a": 1.47, "field along b": 0.309, "field along c": 0.461, "mean": 0.748}}}, "its_mean_for_equal_paths": {"sign": "All 5 methods with a value have it positive, though they share that assumption.", "range_across_methods_1e-10_m3_C": 0.18, "as_percent_of_their_mean_size": 13.0}, "from_that_mean": {"r²SCAN": {"sign": "as of holes", "Hall_density_1e22_per_cm3": 4.56, "Hall_density_per_atom": 0.696, "Hall_mobility_for_each_nm_of_path_cm2_V_s": 0.876}, "PBEsol": {"sign": "as of holes", "Hall_density_1e22_per_cm3": 4.17, "Hall_density_per_atom": 0.637, "Hall_mobility_for_each_nm_of_path_cm2_V_s": 0.985}, "LAK": {"sign": "as of holes", "Hall_density_1e22_per_cm3": 4.15, "Hall_density_per_atom": 0.634, "Hall_mobility_for_each_nm_of_path_cm2_V_s": 0.98}, "HSE06": {"sign": "as of holes", "Hall_density_1e22_per_cm3": 4.72, "Hall_density_per_atom": 0.721, "Hall_mobility_for_each_nm_of_path_cm2_V_s": 0.835}, "r²SCAN with spin–orbit coupling": {"sign": "as of holes", "Hall_density_1e22_per_cm3": 4.6, "Hall_density_per_atom": 0.702, "Hall_mobility_for_each_nm_of_path_cm2_V_s": 0.864}}, "by_band_in_r²SCAN_for_equal_paths": {"about": "The bands near the Fermi level, upwards in energy, but for those with next to no part. Two that a screw axis sticks together on a face of the zone count as one.", "bands": [{"percent_of_the_conductivity": 0.4, "part_of_the_mean_Hall_coefficient_1e-10_m3_C": 0.154}, {"percent_of_the_conductivity": 99.6, "part_of_the_mean_Hall_coefficient_1e-10_m3_C": 1.22}]}, "magnetoresistance": {"about": "The rise of the resistivity in a field, in % and to no finer than 0.001, for equal paths. It depends only on the field times the path. A mean is over fields and currents along x, y and z. These values have no lab check. In PBEsol the program warned that the magnetoresistance hadn't converged for some directions of the field.", "transverse_mean": {"r²SCAN": {"100 T nm": 1.1, "1000 T nm": 22.0}, "PBEsol": {"100 T nm": 1.3, "1000 T nm": 24.0}, "LAK": {"100 T nm": 1.2, "1000 T nm": 23.0}, "HSE06": {"100 T nm": 1.1, "1000 T nm": 22.0}, "r²SCAN with spin–orbit coupling": {"100 T nm": 1.3, "1000 T nm": 25.0}}, "longitudinal_mean": {"r²SCAN": {"100 T nm": 0.19, "1000 T nm": 6.7}, "PBEsol": {"100 T nm": 0.26, "1000 T nm": 7.7}, "LAK": {"100 T nm": 0.22, "1000 T nm": 7.0}, "HSE06": {"100 T nm": 0.17, "1000 T nm": 6.3}, "r²SCAN with spin–orbit coupling": {"100 T nm": 0.18, "1000 T nm": 6.4}}, "in_r²SCAN_at_100_T_nm": {"field along x": {"current along x": 0.19, "current along y": 2.4, "current along z": 0.37}, "field along y": {"current along x": 0.32, "current along y": 0.28, "current along z": 0.23}, "field along z": {"current along x": 0.33, "current along y": 3.1, "current along z": 0.1}}}, "Fermi_surface": {"r²SCAN": {"rho_lambda_1e-16_ohm_m2": {"along a": 16.8, "along b": 21.0, "along c": 11.8, "mean": 15.6}, "mean_speed_1e5_m_s": 9.48, "ballistic_conductance_1e15_S_m2": {"(001)": 0.56, "(100)": 0.457, "(010)": 0.353, "(110)": 0.451, "(101)": 0.499, "(011)": 0.566, "(111)": 0.494}}, "PBEsol": {"rho_lambda_1e-16_ohm_m2": {"along a": 16.4, "along b": 20.0, "along c": 11.5, "mean": 15.2}, "mean_speed_1e5_m_s": 8.81, "ballistic_conductance_1e15_S_m2": {"(001)": 0.576, "(100)": 0.468, "(010)": 0.37, "(110)": 0.464, "(101)": 0.513, "(011)": 0.581, "(111)": 0.508}}, "LAK": {"rho_lambda_1e-16_ohm_m2": {"along a": 16.4, "along b": 20.5, "along c": 11.7, "mean": 15.3}, "mean_speed_1e5_m_s": 9.63, "ballistic_conductance_1e15_S_m2": {"(001)": 0.568, "(100)": 0.467, "(010)": 0.362, "(110)": 0.461, "(101)": 0.508, "(011)": 0.575, "(111)": 0.503}}, "HSE06": {"rho_lambda_1e-16_ohm_m2": {"along a": 17.0, "along b": 21.4, "along c": 11.9, "mean": 15.8}, "mean_speed_1e5_m_s": 10.4, "ballistic_conductance_1e15_S_m2": {"(001)": 0.555, "(100)": 0.453, "(010)": 0.347, "(110)": 0.446, "(101)": 0.493, "(011)": 0.562, "(111)": 0.488}}, "r²SCAN with spin–orbit coupling": {"rho_lambda_1e-16_ohm_m2": {"along a": 16.8, "along b": 21.4, "along c": 11.8, "mean": 15.7}, "mean_speed_1e5_m_s": 9.43, "ballistic_conductance_1e15_S_m2": {"(001)": 0.558, "(100)": 0.456, "(010)": 0.349, "(110)": 0.449, "(101)": 0.499, "(011)": 0.563, "(111)": 0.492}}}, "at_0_K": {"Hall_coefficient_1e-10_m3_C": {"r²SCAN": {"equal_mean_free_paths": {"field along a": 3.3, "field along b": 1.11, "field along c": -0.851, "mean": 1.19}, "equal_relaxation_times": {"field along a": 1.52, "field along b": 0.302, "field along c": 0.384, "mean": 0.737}}}, "largest_change_of_a_component_with_finer_meshes_and_sheets_in_r²SCAN": {"equal_mean_free_paths": {"1e-10_m3_C": 0.002, "percent_of_the_largest_component": 0.0}, "equal_relaxation_times": {"1e-10_m3_C": 0.005, "percent_of_the_largest_component": 0.3}}}, "copper_calculated_likewise": {"Hall_coefficient_at_295_K_1e-10_m3_C": {"with_the_phonons'_scattering": {"r²SCAN": -0.399, "PBEsol": -0.389, "RPBE": -0.477}, "equal_mean_free_paths": {"r²SCAN": -0.357, "PBEsol": -0.358, "LAK": -0.35, "HSE06": -0.375}, "equal_relaxation_times": {"r²SCAN": -0.452, "PBEsol": -0.453, "LAK": -0.444, "HSE06": -0.472}}, "transverse_magnetoresistance_at_100_T_nm_percent": {"r²SCAN": 0.027, "PBEsol": 0.027, "LAK": 0.027, "HSE06": 0.028}}, "structure_in_r²SCAN": {"conventional_cell": {"lengths_A": [4.5047, 9.4289, 4.3135], "angles_deg": [90.0, 90.0, 90.0]}, "primitive_vectors_A": [[2.2524, -4.7144, 0.0], [2.2524, 4.7144, 0.0], [0.0, 0.0, 4.3135]], "fractional_sites": [["Li", 0.9126, 0.0874, 0.25], ["Li", 0.0874, 0.9126, 0.75], ["Li", 0.2606, 0.7394, 0.25], ["Li", 0.7394, 0.2606, 0.75], ["Ga", 0.5758, 0.4242, 0.25], ["Ga", 0.4242, 0.5758, 0.75]]}, "notes_on_the_results": {"doubts": ["For a field along at least one axis, the Hall coefficient's sign depends on the scattering."]}, "run_times": ["r²SCAN relaxation of the crystal, with a search for lower electronic states, in our DFT code (6 atoms): 47 s on 32 vCPUs (AMD EPYC).", "r²SCAN Fermi sheets at 295 K, with their orbits in a magnetic field, in our DFT code (6 atoms): 444 s on 16 vCPUs (Intel Xeon).", "r²SCAN Fermi sheets at 0 K, with their orbits in a magnetic field, in our DFT code, 2 runs (6 atoms): 56 to 103 s each on 16 vCPUs (Intel Xeon).", "PBEsol Fermi sheets at 295 K, with their orbits in a magnetic field, in our DFT code (6 atoms): 275 s on 16 vCPUs (Intel Xeon).", "LAK Fermi sheets at 295 K, with their orbits in a magnetic field, in our DFT code (6 atoms): 155 s on 16 vCPUs (Intel Xeon).", "HSE06 Fermi sheets at 295 K, with their orbits in a magnetic field, in our DFT code (6 atoms): 168 s on 16 vCPUs (Intel Xeon).", "r²SCAN with spin–orbit coupling Fermi sheets at 295 K, with their orbits in a magnetic field, in our DFT code, in which at least one calculation stopped for want of memory: 77 s on 16 vCPUs (AMD EPYC 9755).", "r²SCAN with spin–orbit coupling Fermi sheets at 295 K, with their orbits in a magnetic field, in our DFT code (6 atoms): 49 s on 16 vCPUs (Intel Xeon).", "r²SCAN with spin–orbit coupling Fermi sheets at 295 K, for the sum over their triangles, in our DFT code (6 atoms): 104 s on 16 vCPUs (Intel Xeon)."]}